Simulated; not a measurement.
{"formula": "Ga4Sb3As", "space_group": "P-43m", "property": "electronic permittivity and Born charges", "method": {"name": "HSE06 perturbation theory, with the ions held, on the structure from r²SCAN+rVV10", "program": "dft", "known_error": "In our tests of HSE06 on 19 crystals without moments, the electronic permittivity was typically 2% from the measured one, and at worst 35% too low."}, "notes": ["The indices and the reflectance, at normal incidence, hold well below the gap and above the vibrations, and the polarisability is by Clausius and Mossotti's relation.", "Tensors have x along a and y in the plane of a and b, and a Born tensor is that of the atom at its site's listed position, with a row for each direction of the field.", "The structure's stability wasn't tested in HSE06.", "The remaining notes are on the crystal's structure and ground state.", "With spin–orbit coupling a gap in r²SCAN+rVV10 is usually too narrow, so it needn't be nearer the real one than the gap without."], "caution": "Some of these results are doubtful; see the notes after them.", "values": {"electronic_permittivity": 13.3, "refractive_index": 3.65, "principal_refractive_indices": [3.65, 3.65, 3.65], "birefringence": 0.0, "reflectance_below_the_gap": 0.325, "electronic_polarisability_Å3_per_formula_unit": 41.3, "electronic_permittivity_tensor": [[13.3, 0, 0], [0, 13.3, 0], [0, 0, 13.3]], "born_charges_e": [{"site": "Ga", "mean": 1.91, "tensor": [[1.91, 0.06, 0.06], [0.06, 1.91, 0.06], [0.06, 0.06, 1.91]]}, {"site": "Sb", "mean": -1.78, "tensor": [[-1.32, 0, 0], [0, -2.0, 0], [0, 0, -2.0]]}, {"site": "As", "mean": -2.29}]}, "measured": ["Measured on GaAs0.25Sb0.75 (alloy): electronic permittivity 12.1 (film, 77 K, spectral thermal emittance)."], "structure": {"cell": {"a": 5.993}, "sites": [["Ga", "4e", 0.241, 0.241, 0.241], ["Sb", "3c", 0, 0.5, 0.5], ["As", "1a", 0, 0, 0]], "relaxed_in": "r²SCAN+rVV10", "starting_structure": "an ordered model of a disordered alloy, made by putting other elements into a structure from the Materials Project or the Crystallography Open Database and relaxing it with the learned potential PET-OMat"}, "ground_state": {"method": "r²SCAN+rVV10", "program": "dft", "energy_above_hull_meV_per_atom": 24, "magnetic_order": "none"}, "notes_on_the_results": {"notes": ["Where the gap without exact exchange is narrow or closed, as it is here, HSE06's electronic permittivity can be far off.", "Spin–orbit coupling closes the gap in r²SCAN+rVV10, so these values, which leave it out, may be far off.", "The remaining notes are on the crystal's structure and ground state.", "In r²SCAN+rVV10, a gap as narrow as this crystal's is often half the real one, or less."]}, "run_times": {"this_property": ["HSE06 single point (8 atoms, 54 k-points): 17 s on 16 vCPUs (AMD EPYC).", "HSE06 DFPT permittivity and Born charges with their ground state (8 atoms, 54 k-points, 1,600-point non-uniform k-mesh for the field's response in a reduced basis, 2×2×2 k-mesh for the exact exchange in that response): 13 min on 32 vCPUs (AMD EPYC).", "Together these used 7.0 vCPU-hours."]}}